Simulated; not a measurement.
{"formula": "BP", "crystal": "BP", "space_group": "F-43m", "property": "how much a point defect lowers the lattice thermal conductivity", "of": {"defect": "Ti on B's site", "site": "4a (0, 0, 0)", "charge": 1, "unpaired_electrons": 0, "guest's_distance_from_that_site_in_r²SCAN_Å": 0.84, "masses_amu": {"Ti": 47.9, "B": 10.8}, "1e20_per_cm3_as_percent_of_the_atoms": 0.12}, "series": ["Defects on B's site in BP, at a charge of +1, as scatterers of heat", "Ti on B's site in BP, at each charge, as a scatterer of heat", "Ti on B's site in different crystals, at a charge of +1, as a scatterer of heat"], "method": {"programs": "VASP 6.6.1 for the forces, phono3py 4.13 for three-phonon scattering and the Boltzmann equation, FourPhonon 1.3 for four-phonon scattering, and our own scripts for the sum over the three lowest branches, isotope scattering (by Tamura's formula), relaxations, force constants and T-matrix", "steps": ["The defect's spin and starting structure were taken from a separate search of ours in VASP, among several structures. By that search's energies in r²SCAN, set against HSE06's band edges, this is its stable charge for Fermi levels from 0 to 1.28 eV above the valence-band top, in a gap of 1.96 eV.", "It was relaxed in r²SCAN in supercells of 64 and 216 sites, and from r²SCAN's structure in HSE06 and in PBEsol in 64, each at that method's own lattice constants, in a uniform background charge. Since one k-point can distort a defect in the small supercell, r²SCAN relaxed it there with 4 symmetric ones, and the force that one alone then leaves was taken out of the other two methods' relaxations. Its distances and stretching constants are given for the large supercell in r²SCAN, and for the small one in the other two.", "In each of those, force constants were calculated for the guest and its first neighbours, and for any far-moved or spin-bearing atoms and their neighbours, by moves of ±0.02 Å, with symmetry used for equivalent atoms. In r²SCAN's small supercell that was done for the nearest 20 atoms, out to about the second neighbours, and every method takes the outer ones' part from there. HSE06 and PBEsol take the change from the small supercell to the large one from r²SCAN. Further out, to about 9 Å, the change in the force constants comes from the defect's strain and the pure crystal's third-order constants.", "Each phonon's rate of scattering is the T-matrix's, which holds to all orders for one defect in an endless crystal (after Mingo and others, 2010). It's averaged over the defect's orientations, multiplied by the concentration, and added to the phonon's other rates. A rate that is given for a frequency is a weighted mean over the phonons within about 12% of it, each scaled to it as the fourth power (or within about 20% and as the square, for the pure crystal's). So near a sharp resonance it can be far from the rate at that very frequency. Mass and bonds interfere, so their separate parts don't add up to the whole. A resonance here is a frequency at which one scattering channel's phase shift rises through an odd multiple of π/2, where that channel scatters as strongly as it can. It may be sharp or very broad, and is counted only if the shift goes on by at least 0.1π before it falls back. The shifts are found with the crystal's spectrum smoothed over about 0.2% of its highest frequency, so a resonance that needs a sharper feature of that spectrum, such as a flat band's edge, isn't counted. In 200 tests on coarser grids of frequencies and wavevectors, 96% gave the same result within 3%. In the others the lowest resonance moved by up to 60%, or was found on only one grid.", "The pure crystal was relaxed in each method, at 0 K and with no thermal expansion. HSE06's was relaxed in r²SCAN with the hybrid's change in the forces and stress added, as found in a supercell of 64 atoms.", "Its harmonic force constants come from moving each atom by ±0.02 Å, in r²SCAN in a supercell of 216 atoms. HSE06's and PBEsol's are those, plus the method's own difference from r²SCAN in 64 atoms. Each supercell has one k-point, away from Γ, and a cutoff of 420 eV. The dipoles' long-range part has VASP's Born charges in PBEsol, and the electronic permittivity in r²SCAN from our DFT code.", "Its third- and fourth-order constants were fitted to the forces in small, randomly shaken supercells, in r²SCAN and in PBEsol. HSE06 has no fit of its own. It takes r²SCAN's, with the third order multiplied by 1.04, the ratio of the two methods' cubic forces in one shaken supercell.", "The conductivity is the lattice's alone, with three-phonon, four-phonon and natural isotope scattering, and is a mean over directions unless one is named. Relaxation times were summed over a mesh of 29,791 wavevectors, except in the three lowest branches, which our own script summed over 6,000 distinct ones that crowd towards Γ. There the three- and four-phonon rates are interpolated, with the three-phonon ones near Γ calculated on meshes two and four times as fine. For longer waves than were calculated, both are taken to fall as the square of the frequency. What the full solution of the Boltzmann equation adds to the relaxation times' result was taken from a mesh of 9,261 wavevectors, and the tunnelling between branches was added."], "known_error": "This method missed our pass mark against measurements at 300 K. For 11 impurities that give few free carriers, r²SCAN's added thermal resistivity is typically off by a factor of 1.6, either way, where the mark was 1.5. The worst three are off by 2.5 to 3, and the conductivity itself typically by 22%. Of 21 pairs of their samples that differ clearly, 15 are in the right order. A twelfth impurity gave no result. It's much worse for dopants that give free carriers. For five in Si, 3C-SiC and GaN, the measured added resistivity is typically four times r²SCAN's, and can be far more, probably because the carriers' own scattering is left out. So these values aren't those of a crystal with that many free carriers. The change in the force constants is cut off beyond the nearest atoms, in every method alike. Against r²SCAN's own forces for a frozen sound wave, on ten dopants, that put the bonds' part of the scattering off by about 10% in the middle of the acoustic band, and by a typical factor of 1.5 (2.7 at worst) at the lowest frequencies tested, either way. Against published calculations of 12 defects, r²SCAN's added resistivity is within 40% for nine. For three shallow dopants it's about two to four times smaller than theirs, which we haven't explained."}, "results": {"r²SCAN": {"mean_conductivity_at_300_K_without_free_carriers_W_per_m_K": {"pure": 452, "1e17 per cm³": 447, "1e18 per cm³": 417, "1e19 per cm³": 299, "1e20 per cm³": 139, "1e21 per cm³": 51.4}, "defects_per_cm3_that_lower_it_by": {"a tenth": 1.4e+18, "half": 2.7e+19}, "with_1e20_defects_per_cm3": {"fall_at_300_K_percent": 69, "added_thermal_resistivity_at_300_K_m_K_per_kW": 5.0, "conductivity_at_300_K_with_part_of_the_scattering_W_per_m_K": {"the change of mass alone": 215, "the change of the bonds alone": 176}, "other_conductivities_W_per_m_K": {"at 200 K": {"pure": 903, "with_defects": 229}, "at 400 K": {"pure": 297, "with_defects": 105}, "at 600 K": {"pure": 177, "with_defects": 76.0}, "with boundaries that limit free paths to 20 nm, at 300 K": {"pure": 34.1, "with_defects": 24.1}, "with boundaries that limit free paths to 100 nm, at 300 K": {"pure": 105, "with_defects": 47.8}, "with boundaries that limit free paths to 1000 nm, at 300 K": {"pure": 272, "with_defects": 78.3}}, "below_which_half_of_the_heat_is_carried_by_relaxation_times_at_300_K": {"frequency_THz": {"pure": 5.7}, "free_path_nm": {"pure": 540}}, "mean_scattering_rates_of_phonons_at_300_K_per_ns": {"1.5 THz": {"by_the_defects": 0.19, "by_their_mass_alone": 0.052, "by_their_bonds_alone": 0.13, "in_the_pure_crystal": 2.3}, "2 THz": {"by_the_defects": 0.64, "by_their_mass_alone": 0.18, "by_their_bonds_alone": 0.42, "in_the_pure_crystal": 4.8}, "3 THz": {"by_the_defects": 4.3, "by_their_mass_alone": 1.1, "by_their_bonds_alone": 2.3, "in_the_pure_crystal": 7.2}, "4 THz": {"by_the_defects": 37, "by_their_mass_alone": 5.1, "by_their_bonds_alone": 8.7, "in_the_pure_crystal": 6.8}, "6 THz": {"by_the_defects": 190, "by_their_mass_alone": 91, "by_their_bonds_alone": 110, "in_the_pure_crystal": 15}, "8 THz": {"by_the_defects": 170, "by_their_mass_alone": 78, "by_their_bonds_alone": 170, "in_the_pure_crystal": 36}}}, "lowest_resonance": {"frequency_THz": 4.7}, "the_guest's_neighbours": [{"to": "3 P", "distance_Å": 2.23, "stretching_constant_eV_per_Å2": 16.1}, {"to": "3 B", "distance_Å": 2.6, "stretching_constant_eV_per_Å2": 1.3}, {"to": "1 P", "distance_Å": 2.64, "stretching_constant_eV_per_Å2": 3.1}], "B's_neighbours_in_the_pure_crystal": [{"to": "4 P", "distance_Å": 1.96, "stretching_constant_eV_per_Å2": 9.3}], "principal_stiffnesses_against_moving_that_atom_alone_eV_per_Å2": {"Ti": [6.8, 26.4, 26.4], "B in the pure crystal": [19.9, 19.9, 19.9]}}, "HSE06": {"mean_conductivity_at_300_K_without_free_carriers_W_per_m_K": {"pure": 513, "1e17 per cm³": 508, "1e18 per cm³": 470, "1e19 per cm³": 329, "1e20 per cm³": 149, "1e21 per cm³": 55.2}, "defects_per_cm3_that_lower_it_by": {"a tenth": 1.2e+18, "half": 2.4e+19}, "with_1e20_defects_per_cm3": {"fall_at_300_K_percent": 71, "added_thermal_resistivity_at_300_K_m_K_per_kW": 4.8, "conductivity_at_300_K_with_part_of_the_scattering_W_per_m_K": {"the change of mass alone": 234, "the change of the bonds alone": 185}, "other_conductivities_W_per_m_K": {"at 200 K": {"pure": 1010, "with_defects": 245}, "at 400 K": {"pure": 339, "with_defects": 113}, "at 600 K": {"pure": 202, "with_defects": 81.7}, "with boundaries that limit free paths to 20 nm, at 300 K": {"pure": 35.3, "with_defects": 24.7}, "with boundaries that limit free paths to 100 nm, at 300 K": {"pure": 112, "with_defects": 49.4}, "with boundaries that limit free paths to 1000 nm, at 300 K": {"pure": 305, "with_defects": 81.4}}, "below_which_half_of_the_heat_is_carried_by_relaxation_times_at_300_K": {"frequency_THz": {"pure": 5.9}, "free_path_nm": {"pure": 550}}, "mean_scattering_rates_of_phonons_at_300_K_per_ns": {"1.5 THz": {"by_the_defects": 0.19, "by_their_mass_alone": 0.051, "by_their_bonds_alone": 0.14, "in_the_pure_crystal": 2.2}, "2 THz": {"by_the_defects": 0.66, "by_their_mass_alone": 0.17, "by_their_bonds_alone": 0.44, "in_the_pure_crystal": 4.2}, "3 THz": {"by_the_defects": 4.4, "by_their_mass_alone": 1.1, "by_their_bonds_alone": 2.5, "in_the_pure_crystal": 6.2}, "4 THz": {"by_the_defects": 34, "by_their_mass_alone": 4.9, "by_their_bonds_alone": 9.3, "in_the_pure_crystal": 6.6}, "6 THz": {"by_the_defects": 190, "by_their_mass_alone": 89, "by_their_bonds_alone": 120, "in_the_pure_crystal": 12}, "8 THz": {"by_the_defects": 170, "by_their_mass_alone": 77, "by_their_bonds_alone": 180, "in_the_pure_crystal": 32}}}, "lowest_resonance": {"frequency_THz": 4.7}, "the_guest's_neighbours": [{"to": "3 P", "distance_Å": 2.22, "stretching_constant_eV_per_Å2": 16.8}, {"to": "3 B", "distance_Å": 2.57, "stretching_constant_eV_per_Å2": 1.4}, {"to": "1 P", "distance_Å": 2.65, "stretching_constant_eV_per_Å2": 3.3}], "B's_neighbours_in_the_pure_crystal": [{"to": "4 P", "distance_Å": 1.96, "stretching_constant_eV_per_Å2": 10.1}], "principal_stiffnesses_against_moving_that_atom_alone_eV_per_Å2": {"Ti": [7.2, 26.6, 26.6], "B in the pure crystal": [21.0, 21.0, 21.0]}}, "PBEsol": {"mean_conductivity_at_300_K_without_free_carriers_W_per_m_K": {"pure": 475, "1e17 per cm³": 470, "1e18 per cm³": 436, "1e19 per cm³": 308, "1e20 per cm³": 140, "1e21 per cm³": 52.2}, "defects_per_cm3_that_lower_it_by": {"a tenth": 1.3e+18, "half": 2.5e+19}, "with_1e20_defects_per_cm3": {"fall_at_300_K_percent": 70, "added_thermal_resistivity_at_300_K_m_K_per_kW": 5.0, "conductivity_at_300_K_with_part_of_the_scattering_W_per_m_K": {"the change of mass alone": 220, "the change of the bonds alone": 173}, "other_conductivities_W_per_m_K": {"at 200 K": {"pure": 938, "with_defects": 232}, "at 400 K": {"pure": 314, "with_defects": 107}, "at 600 K": {"pure": 187, "with_defects": 76.6}, "with boundaries that limit free paths to 20 nm, at 300 K": {"pure": 33.5, "with_defects": 23.6}, "with boundaries that limit free paths to 100 nm, at 300 K": {"pure": 104, "with_defects": 46.8}, "with boundaries that limit free paths to 1000 nm, at 300 K": {"pure": 280, "with_defects": 77.2}}, "below_which_half_of_the_heat_is_carried_by_relaxation_times_at_300_K": {"frequency_THz": {"pure": 5.5}, "free_path_nm": {"pure": 600}}, "mean_scattering_rates_of_phonons_at_300_K_per_ns": {"1.5 THz": {"by_the_defects": 0.23, "by_their_mass_alone": 0.058, "by_their_bonds_alone": 0.16, "in_the_pure_crystal": 2.5}, "2 THz": {"by_the_defects": 0.78, "by_their_mass_alone": 0.2, "by_their_bonds_alone": 0.52, "in_the_pure_crystal": 4.5}, "3 THz": {"by_the_defects": 5.5, "by_their_mass_alone": 1.3, "by_their_bonds_alone": 3.0, "in_the_pure_crystal": 5.9}, "4 THz": {"by_the_defects": 46, "by_their_mass_alone": 6.2, "by_their_bonds_alone": 12, "in_the_pure_crystal": 6.4}, "6 THz": {"by_the_defects": 170, "by_their_mass_alone": 110, "by_their_bonds_alone": 180, "in_the_pure_crystal": 13}, "8 THz": {"by_the_defects": 160, "by_their_mass_alone": 66, "by_their_bonds_alone": 150, "in_the_pure_crystal": 41}}}, "lowest_resonance": {"frequency_THz": 4.7}, "the_guest's_neighbours": [{"to": "3 P", "distance_Å": 2.23, "stretching_constant_eV_per_Å2": 15.3}, {"to": "3 B", "distance_Å": 2.53, "stretching_constant_eV_per_Å2": 1.8}, {"to": "1 P", "distance_Å": 2.68, "stretching_constant_eV_per_Å2": 2.3}], "B's_neighbours_in_the_pure_crystal": [{"to": "4 P", "distance_Å": 1.96, "stretching_constant_eV_per_Å2": 9.5}], "principal_stiffnesses_against_moving_that_atom_alone_eV_per_Å2": {"Ti": [6.9, 24.5, 24.5], "B in the pure crystal": [19.6, 19.6, 19.6]}}}, "agreement": "At 300 K, 1e20 of these defects per cm³ lower the mean conductivity by 69% in r²SCAN, 71% in HSE06 and 70% in PBEsol. So the methods agree closely on the added resistivity, whose largest value is 1.05 times the smallest. Beside that of the B that it replaces, the guest's mean stiffness is the same in r²SCAN, 4% lower in HSE06 and 5% lower in PBEsol. In r²SCAN and HSE06 the changes of mass and of the bonds scatter about equally; in PBEsol the change of the bonds alone scatters more than that of mass. The lowest resonance is at 4.7 THz in r²SCAN, 4.7 THz in HSE06 and 4.7 THz in PBEsol.", "structure": {"host": {"cell_in_Å": {"r²SCAN": {"a": 4.532}, "HSE06": {"a": 4.516}, "PBEsol": {"a": 4.521}}, "sites_in_r²SCAN": [["B", "4a", 0.0, 0.0, 0.0], ["P", "4c", 0.25, 0.25, 0.25]], "starting_structure": "a measured one from the Crystallography Open Database"}, "the_guest's_place_in_r²SCAN_as_fractions_of_the_cell": [0.894, 0.108, 0.106], "nearby_atoms_in_r²SCAN_in_Å_from_the_guest_with_x_along_a_and_y_in_the_plane_of_a_and_b": [["Ti", 0.0, 0.0, 0.0], ["P", 1.92, 0.8, 0.81], ["P", -0.81, 0.8, -1.92], ["P", -0.8, -1.93, 0.8], ["B", -1.8, 1.79, -0.52], ["B", 0.52, 1.79, 1.8], ["B", -1.8, -0.53, 1.8], ["P", 1.52, -1.53, -1.52], ["P", -0.63, 2.91, 0.63], ["P", -2.92, 0.62, 0.63], ["P", -0.63, 0.62, 2.92], ["B", 2.84, 1.86, -0.5], ["B", -1.86, -0.51, -2.84], ["B", 0.5, 1.86, -2.84], ["B", 2.84, -0.51, 1.86], ["B", -1.86, -2.85, -0.5], ["B", 0.5, -2.85, 1.86]]}, "notes": {"on all the methods": ["These values are for this defect alone, spread at random, with no clusters or precipitates. The higher concentrations may be far more than the crystal can dissolve.", "A charged defect comes with free carriers or with other defects that balance its charge, and their own scattering is left out, as is any heat that carriers conduct. For a shallow dopant, the free carriers can scatter more than the dopant does.", "In r²SCAN the guest has moved 0.8 Å off the site of the B that it replaces, so it isn't a plain substitution.", "Spin–orbit coupling is left out.", "In r²SCAN, the added resistivity at 1e20 per cm³ changes by 0.28% without the finest mesh of wavevectors, by relaxation times, and by 0.57% if the second neighbours' own force constants come from the strain alone.", "In the small supercell, one k-point leaves a force of up to 0.23 eV/Å in r²SCAN on the structure that was relaxed with several. So the defect feels its periodic images strongly there, and the other methods' differences from r²SCAN are less sure.", "The pure crystal's own force constants and scattering rates were calculated once beforehand, in 77 core-hours, which the runs below leave out.", "VASP prints its BRMIX warning once in a charged cell's first, rough run, since that starts from neutral atoms' density. That one is harmless."]}, "run_times": ["r²SCAN relaxation in VASP (64 atoms): 267 s on 32 vCPUs (AMD EPYC).", "r²SCAN relaxation in VASP, 2 runs (64 to 216 atoms): 52 to 570 s each on 16 vCPUs (AMD EPYC).", "r²SCAN force constants in VASP, 6 runs (64 to 216 atoms): 618 to 1,487 s each on 16 vCPUs (AMD EPYC, Intel Xeon).", "the change in the force constants, and the supercell's stability, 4 runs: 1 to 3 s each on 4 vCPUs (AMD EPYC).", "the T-matrix, and the Boltzmann equation in phono3py, 3 runs: 259 to 326 s each on 16 vCPUs (AMD EPYC, Intel Xeon).", "the scattering's phase shifts, for any resonances, 3 runs: 103 to 124 s each on 16 vCPUs (AMD EPYC).", "HSE06 relaxation in VASP (64 atoms): 216 s on 16 vCPUs (AMD EPYC).", "HSE06 force constants in VASP (64 atoms): 1,266 s on 16 vCPUs (Intel Xeon).", "PBEsol relaxation in VASP (64 atoms): 48 s on 16 vCPUs (AMD EPYC).", "PBEsol force constants in VASP (64 atoms): 334 s on 16 vCPUs (AMD EPYC)."]}